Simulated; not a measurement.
{"formula": "SrS", "space_group": "Fm-3m", "property": "the optical frequencies, with the atoms that move in each", "method": {"name": "lattice dynamics at Γ, starting from the crystal as relaxed in r²SCANh", "program": "our DFT code", "run_in": "r²SCANh", "as_run": ["Our DFT code calculated the vibrations at Γ by perturbation theory in r²SCANh, for the relaxed crystal."], "in_general": "The harmonic frequencies at the zone centre of the primitive cell are calculated in the ground state's own method and magnetic order, for a metal or an insulator. They leave out the longitudinal shift, anharmonicity and the rest of the zone, so they can't show that a crystal is stable. Against 15 or more crystals' measurements, r²SCAN's and HSE06's highest frequency was typically 2 or 3% off, more if soft. Our DFT code gives the force constants, or VASP the forces on displaced atoms, from which our own scripts take them. The scripts impose the crystal's symmetry and the acoustic sum rule, and find the modes."}, "notes": ["Our DFT code calculated the vibrations at Γ by perturbation theory in r²SCANh, for the relaxed crystal."], "structure": {"cell": {"a": 6.037}, "sites": [["Sr", "4a", 0, 0, 0], ["S", "4b", 0.5, 0.5, 0.5]], "relaxed_in": "r²SCANh", "starting_structure": "a measured one from the Crystallography Open Database"}, "values": {"lowest_optical_vibration_at_Γ_in_cm⁻¹": 186, "highest_vibration_at_Γ_without_the_longitudinal_shift_in_cm⁻¹": 186}, "notes_on_the_results": {"notes": ["Optical vibrations at Γ in cm⁻¹: 186 (×3). Its kinetic energy is 73% S and 27% Sr. In a polar crystal these are the transverse frequencies.", "Each element's frequency in cm⁻¹, if one of its atoms moved in every primitive cell, all in step, with the other atoms held, as a root mean square over sites and directions: Sr 96 and S 159. The root mean square of all the frequencies at Γ, with the three acoustic ones as zero, is 132 cm⁻¹."]}, "run_times": {"this_calculation": ["Our DFT code, r²SCANh DFPT Γ-point phonons with their ground state (2 atoms, 6×6×6 k-mesh): 49 s on 16 vCPUs (Intel Xeon)."]}}